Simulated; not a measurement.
{"formula": "CaLaGaO4", "space_group": "Pnma", "property": "lattice thermal conductivity", "of": {"temperature_K": 600}, "method": {"name": "the phonons' Boltzmann equation with three-phonon, four-phonon and isotope scattering, and wave-like tunnelling between branches, on forces from r²SCAN", "program": "The DFT code, phono3py 4.13 and FourPhonon 1.3, with our own scripts for the force constants", "known_error": "In our test of r²SCAN near 300 K on 44 crystals that are bonded in three dimensions, it lay typically 13% above single crystals' measured values and 50% above polycrystals', and one in ten was off by a factor of 2."}, "notes": ["The conductivity is a mean over directions, for the perfect lattice as it is at 0 K, whether or not that survives to this temperature.", "The force constants were fitted to the forces in 50 randomly displaced supercells, with Born charges found by perturbation theory with r²SCAN.", "The strongest bonds set the cubic forces' share, which says little of a loosely held atom.", "The carriers' medians are weighted by the heat that each mode carries, and that of the free path needn't be the product of the other two. These medians follow whichever modes still carry the heat, so more scattering can raise them.", "Branches are counted from the lowest at each wavevector.", "The phonons' mesh has 189 wavevectors, and a listed mode's share of the heat is that of all its equivalent wavevectors together. The modes nearest Γ also stand for the longer waves that the mesh misses, so their shares, and those of the lowest frequencies, depend on the mesh.", "Tunnelling between branches is in the conductivity, and is left out of the shares of the heat and of the medians.", "The grains' walls are taken to scatter every phonon. The values by axis within one grain have the bulk crystal's tunnelling.", "Wavevectors q are in the reciprocal axes of the conventional cell.", "The remaining notes are on the crystal's structure and ground state.", "A measured crystal that otherwise matches it is reported with a distortion to a lower symmetry, which the calculated one lacks.", "The gap in r²SCAN is typically 20 to 30% too narrow, by our tests."], "caution": "The crystal's structure or ground state is in some doubt; see the notes after the results.", "structure": {"cell": {"a": 11.805, "b": 6.864, "c": 5.343}, "sites": [["Ca", "4a", 0, 0, 0], ["La", "4c", 0.2201, 0.25, 0.4874], ["Ga", "4c", 0.4107, 0.25, 0.9315], ["O", "4c", 0.0521, 0.25, 0.7263], ["O", "4c", 0.4098, 0.25, 0.271], ["O", "8d", 0.1611, 0.54, 0.2704]], "relaxed_in": "r²SCAN", "starting_structure": "a measured one from the Crystallography Open Database"}, "values": {"conductivity_W_per_m_K": 3.4, "conductivity_by_axis_W_per_m_K": {"a": 2.5, "b": 4.1, "c": 3.4}, "isotopically_pure_conductivity_W_per_m_K": 3.4, "conductivity_in_100_nm_grains_W_per_m_K": 2.5, "conductivity_by_axis_within_one_100_nm_grain_W_per_m_K": {"a": 1.9, "b": 3.2, "c": 2.5}, "frequency_below_which_heat_is_carried_in_100_nm_grains_cm-1": {"50%": 67, "90%": 204}, "percent_of_heat_by_the_lowest_three_branches_in_100_nm_grains": 56, "lattice_thermal_diffusivity_mm2_per_s": 1.3, "isochoric_heat_capacity_MJ_per_m3_K": 2.52, "heat_carriers": {"median_free_path_nm": 24, "median_speed_km_per_s": 2.8, "median_lifetime_ps": 8.1, "percent_of_heat_capacity_that_carries_half_the_heat": 0.72}, "frequency_below_which_heat_is_carried_cm-1": {"50%": 54, "90%": 158}, "percent_of_heat_by_frequency_cm-1": {"0 to 50": 45, "50 to 100": 35, "100 to 150": 9, "150 to 200": 3, "200 to 250": 2, "250 to 300": 1, "over 300": 5}, "percent_of_heat_by_branch": {"1": 26, "2": 24, "3": 17, "4": 4, "5": 5, "6": 2, "7 to 84": 22}, "modes_that_carry_the_most_heat": [{"branch": 3, "at": "q = (0, 0, 1/9)", "equivalent_wavevectors": 2, "frequency_cm-1": 42, "speed_km_per_s": 5.8, "lifetime_ps": 23, "percent_of_heat": 4.2}, {"branch": 3, "at": "q = (0, 1/7, 0)", "equivalent_wavevectors": 2, "frequency_cm-1": 42, "speed_km_per_s": 5.9, "lifetime_ps": 20, "percent_of_heat": 3.7}, {"branch": 1, "at": "q = (0, 1/7, 1/9)", "equivalent_wavevectors": 4, "frequency_cm-1": 29, "speed_km_per_s": 2.9, "lifetime_ps": 39, "percent_of_heat": 3.3}, {"branch": 2, "at": "q = (1/3, 1/7, 1/9)", "equivalent_wavevectors": 8, "frequency_cm-1": 41, "speed_km_per_s": 2.8, "lifetime_ps": 18, "percent_of_heat": 2.9}, {"branch": 2, "at": "q = (1/3, 0, 1/9)", "equivalent_wavevectors": 4, "frequency_cm-1": 34, "speed_km_per_s": 2.8, "lifetime_ps": 29, "percent_of_heat": 2.9}, {"branch": 1, "at": "q = (1/3, 1/7, 1/9)", "equivalent_wavevectors": 8, "frequency_cm-1": 40, "speed_km_per_s": 2.9, "lifetime_ps": 16, "percent_of_heat": 2.7}, {"branch": 3, "at": "q = (0, 1/7, 1/9)", "equivalent_wavevectors": 4, "frequency_cm-1": 59, "speed_km_per_s": 5.5, "lifetime_ps": 8.1, "percent_of_heat": 2.5}, {"branch": 1, "at": "q = (1/3, 1/7, 0)", "equivalent_wavevectors": 4, "frequency_cm-1": 33, "speed_km_per_s": 2.7, "lifetime_ps": 24, "percent_of_heat": 2.2}], "heat_capacity_weighted_anharmonic_linewidth_percent_of_frequency": 3.5, "cubic_forces_at_classical_thermal_displacements_percent_of_harmonic": 25, "four_phonon_percent_of_heat_carrying_phonons_scattering": 6, "tunnelling_percent_of_conductivity": 13}, "ground_state": {"method": "r²SCAN", "program": "dft", "energy_above_hull_meV_per_atom": 0, "magnetic_order": "none"}, "notes_on_the_results": {"notes": ["The conductivity would be 6% higher without four-phonon scattering, and unchanged in the relaxation-time approximation.", "Our own correction for the longest sound waves, which phono3py's mesh samples poorly, gives 14% of the conductivity.", "Tunnelling isn't calculated again for the mean values without four-phonon scattering, with one isotope of each element and in grains, but is held at 0.43 W/(m K).", "By the fitted force constants, the lowest optical mode at Γ is 70 cm⁻¹, moving the atoms mostly along b, with 79% of its kinetic energy on La and 12% on Ga; and the lowest mode of the waves that double the cell, at q = (1/2, 0, 0), is 40 cm⁻¹, moving the atoms mostly along b, with 48% of its kinetic energy on La, 22% on Ga, 18% on O and 11% on Ca.", "A separate calculation of its harmonic spectrum, by frozen waves, found no imaginary mode at its own wavevectors.", "The remaining notes are on the crystal's structure and ground state.", "The crystal's relaxation began in space group Pna2_1 with 28 atoms in the primitive cell, and ended within 0.03 Å of the higher symmetry of space group Pnma.", "Learned potentials relaxed some other structures of this formula and put them higher, and DFT didn't calculate them, so one may still be lower."]}, "run_times": {"this_property": ["Drawing of randomly displaced supercells: 2 s on 4 vCPUs (AMD EPYC).", "r²SCAN single point, 48 runs: from 11 s (84 atoms, 3 k-points) to 65 s (140 atoms, 6 k-points) on 16 vCPUs (AMD EPYC), summing to 17 min.", "r²SCAN single point, 6 runs (84 atoms, 2 k-points): 26 to 32 s each on 4 vCPUs (AMD EPYC), summing to 2.9 min.", "r²SCAN DFPT permittivity and Born charges with their ground state (28 atoms, 24 k-points, further k-points of its own for the field's response): 33 s on 16 vCPUs (AMD EPYC).", "phono3py and FourPhonon, phonon Boltzmann transport with three-phonon scattering and randomly sampled four-phonon processes, after a fit of force constants to given forces (28 atoms, 189 three-phonon q-points): 5.6 min on 16 vCPUs (Intel Xeon).", "Together these used 6.5 vCPU-hours."]}}